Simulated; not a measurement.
{"step": "H in the O vacancy → the vacancy + H on a nearby anion, in a cell of charge +1", "site": "a vacancy of O", "place": "0.2 Å into the amorphous InGaZnO₄ from interface 1, amorphous InGaZnO₄ under amorphous Al₂O₃", "stack": "amorphous Al₂O₃ on amorphous InGaZnO₄", "series": ["the reactions of one O vacancy (at O216, a vacancy of O) in a stack of amorphous Al₂O₃ on amorphous InGaZnO₄, by the reagent", "the step H in the O vacancy → the vacancy + H on a nearby anion, in a cell of charge +1, at the O vacancy of amorphous InGaZnO₄ in a stack of amorphous Al₂O₃ on amorphous InGaZnO₄, by its depth at interface 1, amorphous InGaZnO₄ under amorphous Al₂O₃", "H in the O vacancy → the vacancy + H on a nearby anion, in a cell of charge +1, at the vacancy that O216 leaves in a stack of amorphous Al₂O₃ on amorphous InGa₃Zn₂O₈, and in stacks made from the same glass, by the channel's share of In among In and Ga"], "model": "The clean cell has 270 atoms and is 11.0 × 11.0 Å in the plane. It repeats 14 Å of amorphous InGaZnO₄ and 11 Å of amorphous Al₂O₃, with no vacuum. The periodic stack has 14 Å of amorphous InGaZnO₄ and 11 Å of amorphous Al₂O₃, with two abrupt interfaces and no hydrogen. Both glasses were melted and quenched together, with walls to keep their cations from mixing, on the learned potential NEP89, and then annealed on the learned potential PET-MAD, while a restraint kept the layers from polarising along the normal. This one was chosen from 8 that r²SCAN relaxed, by their energies, gaps, built-in fields and odd coordinations. r²SCAN aged it by keeping whichever of 630 local disturbances lowered it, and relaxed its atoms and its period at a fixed area. The disorder of so small a cell leaves a built-in field of about 0.4 V/nm in the amorphous InGaZnO₄, in r²SCAN. It is one model of many possible local structures.", "method": "Plane-wave PAW DFT in our DFT code, with waves that fade out about a cutoff of 510 eV and end at 561, the one k-point (¼, ¼, ¼) and 0.01 eV of Gaussian smearing. A model of springs sketched routes for this step, with its possible partners and the sides from which they meet. A learned potential followed those, and proposed 4 routes. The meta-GGA r²SCAN took a single point at each one's top, and relaxed the ends of each, with all atoms free in a fixed lattice. It ran a climbing-image nudged elastic band of five inner images on 1 of them. The screened hybrid HSE06 then relaxed that route's ends and band again. The values in the double range-separated hybrid HISS are single points on HSE06's structures. A charge's periodic images are removed by this study's own solution of Komsa and Pasquarello's model for layered dielectrics. A band edge is the bulk's in the same functional, lined up by the potential in its layer. Every functional's start, top and end were solved with a search for lower electronic states. This is one step at one site of one model, and another mechanism can be lower. The energies have no vibrations, tunnelling or temperature.", "known_errors": "Against 10 measured activation energies of H₂'s reaction with dangling bonds and of the H's loss, with zero-point terms, HSE06 was 0.35 eV off on average (16% of their size). That missed our marks, but beat predicting no change between like cases. The others' mean misses were: HISS 0.36 eV (17%), r²SCAN 0.39 eV (18%). At the Si and Ge of a channel, its barriers counted from H₂ in the gas were on average 0.33 eV too low (21%), and its energies to free an H atom 0.48 eV too high (18%). Some of the measured barriers count from H₂ dissolved in the oxide, which could move that first error by 0.1 eV (6%) either way. Those are all in Si, SiGe, SiC or SiO₂, and no other material's, passivant's or step's energy was checked. In 162 cases drawn at random, a wider search from another seed found a top over 0.1 eV lower in r²SCAN for 11, by up to 1.05 eV (65% of its barrier). In 124 cases, VASP's r²SCAN barrier on the same structures differed by 0.01 eV on average (0.9%).", "notes": ["In r²SCAN another route's end, with the products placed otherwise, lies 0.21 eV under this one's, so the barrier from there is that much higher.", "The two paths differ in whether Zn47–O268 changes, so some of the functionals' spread may come from that."], "conventions": "The reaction energy is the end's less the start's. Each is this route's own local minimum, with the reactants or the products side by side, and their lowest form can lie well under it. Atoms keep their numbers in the clean stack, but for added ones and the site's own H, which follow those, and z runs across the layers. Each near atom is given in one periodic image, so a bond may cross the cell's edge. An IAO charge is an atom's charge in our DFT code's intrinsic atomic orbitals. This thin cell's gap is wider than the bulk's, so it can hold a carrier on atoms that it would leave in a thick layer.", "bonds_in_HSE06": {"broken": ["Ga11–H271", "In31–O112", "Zn47–O268", "Zn47–H271", "O82–Al176"], "formed": ["Ga11–Zn47", "O82–Al149", "O112–H271"]}, "barrier_eV": {"HSE06": 1.69, "HISS": 2.02, "r²SCAN": 1.61}, "reverse_barrier_eV": {"HSE06": 1.24, "HISS": 1.34, "r²SCAN": 1.14}, "reaction_energy_eV": {"HSE06": 0.45, "HISS": 0.68, "r²SCAN": 0.46}, "agreement_of_the_functionals": {"spread_of_the_barrier": "0.41 eV, or 24% of HSE06's barrier", "all_give_the_reaction_energy_one_sign": true}, "paths": {"HSE06": {"distance_along_it_angstrom": [0.0, 0.58, 1.27, 1.92, 2.46, 2.98, 3.47], "uncorrected_energy_eV": [0.0, 0.09, 0.65, 1.69, 0.8, 0.53, 0.48], "lengths_angstrom": {"Ga11–Zn47": [3.42, 3.27, 3.0, 2.76, 2.57, 2.5, 2.48], "Ga11–H271": [1.6, 1.61, 1.66, 1.92, 2.34, 2.64, 2.79], "In31–O112": [2.13, 2.14, 2.15, 2.3, 2.43, 2.48, 2.57], "Zn47–O268": [2.29, 2.56, 2.83, 2.96, 3.06, 3.11, 3.12], "Zn47–H271": [1.89, 1.82, 1.86, 2.16, 2.49, 2.77, 2.91], "O82–Al149": [2.6, 2.46, 2.49, 2.48, 2.47, 2.47, 2.16], "O82–Al176": [2.19, 2.27, 2.22, 2.22, 2.23, 2.22, 2.52], "O112–H271": [3.2, 2.87, 2.22, 1.43, 1.0, 0.98, 0.97], "Al179–H271": [2.81, 2.6, 2.35, 2.1, 2.13, 2.22, 2.25]}}, "r²SCAN": {"distance_along_it_angstrom": [0.0, 0.61, 1.37, 2.03, 2.49, 2.99, 3.49], "uncorrected_energy_eV": [0.0, 0.07, 0.64, 1.61, 0.92, 0.57, 0.49], "lengths_angstrom": {"Ga11–Zn47": [3.37, 3.28, 2.94, 2.7, 2.56, 2.48, 2.45], "Ga11–H271": [1.6, 1.61, 1.66, 1.92, 2.27, 2.61, 2.81], "In31–O112": [2.14, 2.15, 2.16, 2.31, 2.42, 2.45, 2.53], "Zn47–H271": [1.84, 1.8, 1.81, 2.1, 2.4, 2.69, 2.93], "O82–Al149": [2.56, 2.26, 2.2, 2.19, 2.17, 2.15, 2.14], "O82–Al176": [2.23, 2.47, 2.49, 2.49, 2.51, 2.53, 2.54], "O112–H271": [3.21, 2.92, 2.23, 1.44, 1.01, 0.98, 0.97], "Al179–H271": [2.81, 2.63, 2.34, 2.1, 2.1, 2.22, 2.27]}}}, "hydrogen's_vibrations_in_r²SCAN": {"moving_atoms_with_all_others_held": ["H271"], "harmonic_modes_per_cm": {"start": [631, 693, 1863], "top": ["1244i", 1005, 1220], "end": [687, 925, 3513]}, "zero_point_energy_to_add_eV": {"barrier": {"H": -0.06, "D": -0.042}, "reverse_barrier": {"H": -0.18, "D": -0.127}, "reaction_energy": {"H": 0.12, "D": 0.085}}}, "rates": {"about": "Estimates as (kT/h) exp(−barrier/kT), with any zero-point term above, and with no entropy or tunnelling. They are for atoms that already lie as at that end, so the supply of a reactant isn't in them. A barrier under 0.15 eV has none, nor has a path with no top between its ends, or an end that is held or that lies over a dip. The isotope ratio is from the harmonic partition functions of the modes above. An error of 0.1 eV is a factor of 18 at 125 °C, and of 6 at 400 °C.", "forward at 125 °C": {"log10_per_second": {"HSE06": -7.7, "HISS": -11.9, "r²SCAN": -6.7}, "spread_in_decades": 5.2, "rate_over_that_with_D_for_every_moving_H": 1.9}, "forward at 400 °C": {"log10_per_second": {"HSE06": 0.9, "HISS": -1.5, "r²SCAN": 1.5}, "spread_in_decades": 3.0, "rate_over_that_with_D_for_every_moving_H": 1.6}, "reverse at 125 °C": {"log10_per_second": {"HSE06": -0.5, "HISS": -1.8, "r²SCAN": 0.8}, "spread_in_decades": 2.6, "rate_over_that_with_D_for_every_moving_H": 5.0}, "reverse at 400 °C": {"log10_per_second": {"HSE06": 5.2, "HISS": 4.5, "r²SCAN": 6.0}, "spread_in_decades": 1.5, "rate_over_that_with_D_for_every_moving_H": 2.7}}, "electrons_in_HSE06": {"gap of amorphous InGaZnO₄, eV": 2.62, "start": {"iao_charges": {"H271": -0.28, "Ga11": 0.97, "Al179": 1.29, "Zn47": 1.54, "O112": -1.02}}, "top": {"iao_charges": {"H271": 0.12, "Ga11": 0.61, "Al179": 1.28, "Zn47": 1.47, "O112": -0.94}, "localised orbitals over the valence edge of amorphous InGaZnO₄": [{"eV": 0.51, "spin": "both", "filling": 1.0, "largest_shares": {"H271": 0.17, "O112": 0.15, "Ga11": 0.14, "Zn47": 0.1}}, {"eV": 5.46, "spin": "both", "filling": 0.0, "largest_shares": {"H271": 0.1, "Zn47": 0.08, "Ga11": 0.07, "O112": 0.05}}]}, "end": {"iao_charges": {"H271": 0.38, "Ga11": 0.41, "Al179": 1.28, "Zn47": 1.38, "O112": -0.85}, "localised orbitals over the valence edge of amorphous InGaZnO₄": [{"eV": 1.15, "spin": "both", "filling": 1.0, "largest_shares": {"Ga11": 0.27, "Zn47": 0.21, "O106": 0.07, "O193": 0.06}}]}}, "ends_in_HSE06": {"start": [{"atom": "H271", "bonds_angstrom": {"Ga11": 1.6, "Zn47": 1.892}, "bond_angles_degrees": [157.1]}, {"atom": "Ga11", "bonds_angstrom": {"H271": 1.6, "O193": 1.808, "O106": 1.858, "O101": 1.889}, "bond_angles_degrees": [99.4, 101.6, 104.1, 115.3, 115.6, 118.3]}, {"atom": "Al179", "bonds_angstrom": {"O112": 1.735, "O134": 1.753, "O106": 1.779, "O62": 1.783}, "bond_angles_degrees": [97.4, 100.4, 101.0, 109.9, 115.0, 132.9]}, {"atom": "Zn47", "bonds_angstrom": {"O246": 1.866, "H271": 1.892, "O226": 2.0, "O266": 2.046, "O268": 2.291}}, {"atom": "O112", "bonds_angstrom": {"Al179": 1.735, "Zn59": 1.925, "In31": 2.131}, "bond_angles_degrees": [102.4, 114.7, 141.0]}], "end": [{"atom": "H271", "bonds_angstrom": {"O112": 0.97}}, {"atom": "Ga11", "bonds_angstrom": {"O193": 1.861, "O106": 1.943, "O101": 1.944, "Zn47": 2.482}, "bond_angles_degrees": [95.0, 108.2, 109.7, 110.5, 111.9, 120.2]}, {"atom": "Al179", "bonds_angstrom": {"O134": 1.734, "O106": 1.757, "O62": 1.784, "O112": 1.831}, "bond_angles_degrees": [98.3, 98.6, 98.8, 105.8, 118.6, 138.5]}, {"atom": "Zn47", "bonds_angstrom": {"O246": 1.912, "O266": 2.139, "O226": 2.201, "Ga11": 2.482}, "bond_angles_degrees": [96.6, 107.0, 110.1, 111.0, 112.4, 117.5]}, {"atom": "O112", "bonds_angstrom": {"H271": 0.97, "Al179": 1.831, "Zn59": 2.092}, "bond_angles_degrees": [90.9, 102.6, 115.1]}]}, "near_atoms_in_HSE06_angstrom": {"start": {"H271": [-1.1, -0.27, 0.88], "O112": [1.7, 0.53, -0.46], "Ga11": [-0.59, -1.79, 0.85], "Al179": [1.66, 0.15, 1.23], "Zn47": [-2.29, 1.17, 0.6], "O266": [-0.97, 1.93, -0.77], "O106": [1.23, -1.57, 1.18], "Zn59": [1.1, 2.31, -0.9], "O62": [1.01, 1.54, 2.15], "O193": [-1.09, -2.75, -0.6], "O85": [-1.9, -0.52, -2.48], "In31": [2.83, -1.09, -1.27], "Ga6": [-1.7, 1.33, -2.46], "O246": [-3.62, 0.32, -0.4], "Al192": [-0.57, 1.77, 3.03], "O101": [-1.13, -2.49, 2.52], "O226": [-2.25, 1.71, 2.52], "O134": [3.23, -0.03, 1.98], "O215": [-0.62, 0.11, 3.84], "Al164": [-1.83, -1.22, 3.62], "O130": [4.54, -0.2, -0.71], "O206": [3.02, -0.15, -3.27], "O240": [-3.32, -0.55, 3.05], "Al182": [2.2, 2.51, 3.21], "O268": [-3.08, 3.32, 0.68], "Al149": [4.73, 0.04, 1.03], "O82": [5.33, 0.3, 3.55], "Al176": [-5.26, 0.35, 5.69]}, "top, those over 0.1 Å from the start": {"H271": [0.0, 0.0, 0.0], "O112": [1.31, 0.41, -0.41], "Ga11": [-0.57, -1.65, 0.78], "Al179": [1.63, 0.11, 1.32], "Zn47": [-1.95, 0.72, 0.57], "O246": [-3.53, 0.26, -0.37], "O226": [-2.23, 1.7, 2.41], "O130": [4.31, 0.03, -0.61], "O268": [-3.16, 3.42, 0.68]}, "end, those over 0.1 Å from the start": {"H271": [0.6, 0.27, -0.76], "O112": [1.5, 0.55, -0.52], "Ga11": [-0.7, -1.61, 0.84], "Zn47": [-1.94, 0.53, 0.63], "O266": [-0.96, 1.82, -0.77], "Zn59": [1.02, 2.54, -0.92], "In31": [3.1, -1.29, -1.35], "O130": [4.36, 0.0, -0.54], "O268": [-3.16, 3.4, 0.7], "Al149": [4.76, 0.1, 1.22], "O82": [5.3, 0.32, 3.3]}}, "run_times": ["r²SCAN relaxation in our DFT code (270 atoms): 71 s on 16 vCPUs (AMD EPYC).", "r²SCAN single point with a search for lower states in our DFT code, 4 runs (270 atoms): 115 to 135 s each on 16 vCPUs (AMD EPYC).", "sketches of the reaction's routes from a model of springs: 4 s on 2 vCPUs (AMD EPYC).", "searches for saddles and their ends with a learned potential, and not DFT (270 atoms): 42 s on one shared H100.", "r²SCAN single point in our DFT code, 4 runs (270 atoms): 36 to 44 s each on 16 vCPUs (AMD EPYC).", "r²SCAN relaxation of a reaction's end in our DFT code, 8 runs (270 atoms): 70 to 100 s each on 16 vCPUs (AMD EPYC).", "r²SCAN elastic band in our DFT code (270 atoms): 691 s on 16 vCPUs (AMD EPYC).", "HSE06 relaxation in our DFT code (270 atoms): 19 s on one H200.", "HSE06 single point with a search for lower states in our DFT code, 4 runs (270 atoms): 35 to 43 s each on one H200.", "HSE06 relaxation of a reaction's end in our DFT code, 2 runs (270 atoms): 210 to 273 s each on 16 vCPUs (AMD EPYC).", "HSE06 elastic band in our DFT code (270 atoms): 2,052 s on 32 vCPUs (AMD EPYC).", "HISS single point with a search for lower states in our DFT code (270 atoms): 59 s on one H200.", "HISS single point with a search for lower states in our DFT code, 3 runs (270 atoms): 58 to 63 s each on one H100.", "r²SCAN displacements of hydrogen in our DFT code, 3 runs (270 atoms): 135 to 178 s each on 16 vCPUs (AMD EPYC)."]}